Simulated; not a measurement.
{"formula": "Sn3GeTe4", "space_group": "R3m", "property": "core-level shift in X-ray photoemission", "of": {"line": "Sn 3d", "reference": "white tin, in space group 141"}, "method": {"name": "r²SCAN without spin–orbit coupling, with a core electron taken out of one atom in a supercell of 32 atoms, and the valence electrons relaxed (ΔSCF). Our own script subtracts the reference crystal's result", "program": "VASP 6.6.1, with our DFT code and pydefect 0.10.1 for a charged supercell's images", "known_error": "In our tests on 31 lines of mostly covalent crystals with a gap and no oxygen or halogen, it missed the measured shifts by 0.3 eV on average, usually too high, and by about 0.9 in diamond, AlN and ZnS, while in ionic oxides most shifts were about 1 eV too high."}, "notes": ["The hole leaves the supercell charged. The screening part includes a correction of +0.05 eV for its periodic images, with the electrons' permittivity of 37.4 to 40.4 that our DFT code gives in r²SCAN.", "Counted from the valence band's top, as the known error's measurements of such crystals are too, a shift tells as much of that top as of the atom's charge. Counted from the Fermi level, as most spectra are, the line would lie higher by up to that top's real distance from the conduction band. The top is r²SCAN's, whose error differs between kinds of state, so a small shift between two crystals with unlike tops may be the functional's.", "If the valence band's top is mainly of the p states of Te, spin–orbit coupling would raise it, and the shift with it, by tenths of an eV.", "A positive shift is a higher binding energy than the reference's. The initial-state part is from the level's depth in the ground state, and the screening part is positive where the hole is screened less well than in the reference. Satellites, vibrations and surfaces are left out.", "The level's depth is from the crystal's own cell, and the screening part from two runs of the supercell with the same settings, with the hole and without. There the hole's atom is a species of its own, and the others may have softer PAW files.", "The reference was calculated at its measured structure.", "The remaining notes are on the crystal's structure and ground state.", "The ground state's two gaps alone don't show whether spin–orbit coupling has inverted the bands.", "With spin–orbit coupling a gap in r²SCAN+rVV10 is usually too narrow, unless the bands are inverted, so it needn't be nearer the real one than the gap without."], "caution": "The crystal's structure or ground state is in some doubt; see the notes after the results.", "structure": {"cell": {"a": 8.819, "c": 11.111}, "sites": [["Sn", "9b", 0.1669, 0.8331, 0], ["Ge", "3a", 0, 0, 0.6442], ["Te", "3a", 0, 0, 0.1822], ["Te", "9b", 0.1613, 0.8387, 0.518]], "relaxed_in": "r²SCAN+rVV10", "starting_structure": "an ordered model of a disordered alloy, made by putting other elements into a structure from the Materials Project or the Crystallography Open Database and relaxing it with the learned potential PET-OMat"}, "values": {"binding_energy_from_the_valence_band_top_eV": 485.73, "binding_energy_shift_eV": 0.83, "initial_state_part_eV": 0.46, "screening_part_eV": 0.37, "counted_from": "the valence band's top", "reference_counted_from": "the Fermi level"}, "ground_state": {"method": "r²SCAN+rVV10", "program": "our DFT code", "energy_above_hull_meV_per_atom": 19, "magnetic_order": "none"}, "notes_on_the_results": {"notes": ["The remaining notes are on the crystal's structure and ground state.", "In r²SCAN+rVV10, a gap as narrow as this crystal's is often half the real one, or less."]}, "run_times": {"this_property": ["Our DFT code, r²SCAN DFPT permittivity and Born charges with their ground state (8 atoms, 128 k-points, 2,662-point k-mesh for the density and further k-points of its own for the field's response): 4.1 min on 16 vCPUs (AMD EPYC).", "pydefect, image-charge correction: 1 s on 4 vCPUs (AMD EPYC).", "Its runs, timed or not, include those on its reference."]}}